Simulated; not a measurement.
{"material": "P6₃mc Ru₇B₃(0001) on P6/mmm YGa₂(0001)", "family": "joints between two conductors", "design": {"substrate": "YGa2", "film": "Ru7B3", "fit": 1}, "method": "One abrupt interface between two stoichiometric slabs in vacuum, at 0 K, with the film strained to the substrate. Indices are on the axes of each space group's standard setting. Each crystal was relaxed beforehand in r²SCAN+rVV10 in VASP. The learned potential PET-MAD ranked its faces and endings, and with D3 chose the arrangement, and but for magnetic metals and some other magnets set the film's thinning and inner displacements and each slab's far face, which DFT holds as they are. r²SCAN+rVV10 in our DFT code (PAW, 480 eV, dipole correction) relaxed up to 6 Å on each side of the interface, and the same atoms of each slab alone, for up to three pairs of endings. The values are those of the pair with the highest work of separation less the cost of its two cuts, which is the potential's less what the bare slabs gain in DFT.", "check_against_measurements": {"summary": "The works were compared with published values for 30 pairs. The 6 pairs of solid elements, whose values rest on estimated surface energies, were 0.27 J/m² off (root mean square), but the 24 of a metal on a carbide, nitride or boride, mostly measured as liquid drops and then raised by 28% (the median by which the solid metals' calculated surface energies exceed their liquids' measured surface tensions), were 1.3 J/m² too high on average, and their differences hardly beat predicting none (1.15 against 1.26 J/m²). The work functions of 41 faces, nearly all of elements, were 0.31 eV off, and 0.11 eV too low on average. Works between other compounds, and the distance, are unchecked. About a fifth of the library was added after this comparison: most of its magnets, ordered alloys and semimetals, every crystal of over 24 atoms, and those with Pr, Nd or a noble gas.", "properties": {"work of separation": {"bar": "missed, with an error in a change of 1.18 J/m², against a bar of 0.45 and 1.44 for predicting no change", "least_change_taken_as_resolved": "1.45 J/m²"}, "contact potential": {"bar": "missed, with an error in a change of 0.41 eV, against a bar of 0.30 and 0.82 for predicting no change", "least_change_taken_as_resolved": "0.45 eV"}}}, "warnings": ["Nothing tests how far the two crystals would react in time, or whether this interface could be grown. Other faces, endings or oxygen contents can give very different values."], "caution": "Some of these results are doubtful; see the notes after them.", "substrate": {"formula": "YGa2", "space_group": "P6/mmm", "lattice_lengths_A": [4.164, 4.164, 4.111], "face": "(0001)", "cells_in_the_ending": 1, "outer_planes_before_relaxing": "Y, Ga₂ at 2.1 Å", "on_the_relaxed_bare_face": "each element's outermost atom lies at a depth of 0.0 Å for Y and 1.9 Å for Ga", "bare_work_function_eV": 3.73}, "film": {"formula": "Ru7B3", "space_group": "P6_3mc", "lattice_lengths_A": [7.454, 7.454, 4.7], "face": "(0001)", "cells_in_the_ending": 1, "outer_planes_before_relaxing": "Ru₄, Ru₃ at 0.8 Å, B₃ at 1.2 Å, Ru₄ at 2.4 Å", "on_the_relaxed_bare_face": "each element's outermost atom lies at a depth of 0.0 Å for Ru and 1.2 Å for B", "note": "The lattice lengths are the unstrained crystal's, and the bare levels the strained film's.", "bare_work_function_eV": 4.7}, "fit": "1 cell of Ru₇B₃(0001) on 3 of YGa₂(0001), with [2-1-10] along [1-100], in 45.0 Å² and 77 atoms; the film is strained by −3.2% and −3.2% in the plane and +3.1% along its normal", "values": {"work_of_separation_J_per_m2": 3.95, "shortest_distance_across_A": 2.6, "contact_potential_eV": 0.97}, "standard_errors": {"work_of_separation_J_per_m2": 0.02, "contact_potential_eV": 0.32, "shortest_distance_across_A": 0.1}, "definitions": {"work_of_separation_J_per_m2": "The energy to part the interface into two relaxed slabs, with the film still strained.", "shortest_distance_across_A": "The shortest distance between an atom of the substrate and one of the film.", "contact_potential_eV": "The film's work function less the substrate's, on the bare faces that join.", "standard_errors": "Rough allowances for tied endings, a field in a slab, charge in r²SCAN's bands or a semimetal's gap on the k-mesh. They aren't statistical, and leave out the method's own error."}, "search": ["the learned potential PET-MAD, with D3's dispersion, relaxed 32 placings of 4 pairs of endings, and has a work of separation of 4.08 J/m² for this one", "YGa₂ ends, before relaxing and in one cell of its face, in Y, Ga₂ at 2.1 Å", "Ru₇B₃ ends, before relaxing and in one cell of its face, in Ru₄, Ru₃ at 0.8 Å, B₃ at 1.2 Å, Ru₄ at 2.4 Å"], "other_endings": ["in the same DFT with YGa₂ ending in Ga₂, Y at 2.1 Å, which ranks 0.05 J/m² behind: contact potential +0.33 eV and work of separation 3.90 J/m², with a bare work function of 4.38 eV for YGa₂ and Ru–Ga nearest across (its joined cell's furthest atom, of Ga, moved 1.04 Å)", "in the same DFT with Ru₇B₃ ending in Ru₃, B₃ at 0.4 Å, Ru₄ at 1.5 Å, Ru₃ at 2.3 Å, which ranks 0.17 J/m² behind: contact potential +1.29 eV and work of separation 3.98 J/m², with a bare work function of 5.02 eV for Ru₇B₃ and B–Y nearest across (its joined cell's furthest atom, of Y, moved 0.37 Å)", "another pair of endings ties with the first, in this ranking or in the potential's alone, so its values could have come first"], "bonding": "shortest distance across 2.60 Å (Ru–Ga, the film's atom first); contacts within 1.17 times their covalent radii and 0.7 Å of both atoms' shortest: Ru–Ga 6.7 per nm² at 2.60–2.61 Å, Ru–Y 20.0 per nm² at 2.73–3.08 Å", "structure": {"cell_A": [[0.0, 7.212, 0.0], [-6.246, -3.606, 0.0], [0.0, 0.0, 35.84]], "symbols": "Ga Ga Y Ga Ga Y Ga Ga Y Ga Ga Y Ga Ga Y Ga Ga Y Ga Ga Y Ga Ga Y Ga Ga Y B B B Ru Ru Ru Ru Ru Ru Ru B B B Ru Ru Ru Ru Ru Ru Ru B B B Ru Ru Ru Ru Ru Ru Ru B B B Ru Ru Ru Ru Ru Ru Ru B B B Ru Ru Ru Ru Ru Ru Ru", "substrate_atoms": 27, "positions_from_the_learned_potential_A": [[-4.17, 2.4, 6.58], [-2.09, 1.2, 6.57], [-4.16, -0.0, 8.39], [-4.16, 2.4, 10.44], [-2.08, 1.2, 10.42], [-4.07, 0.05, 12.47], [-4.16, 2.4, 14.5], [-1.63, 1.46, 14.45], [-3.53, 0.36, 16.64], [-0.0, 2.4, 6.58], [-4.17, 4.8, 6.57], [-0.0, 7.21, 8.39], [-0.0, 2.4, 10.44], [-4.16, 4.81, 10.42], [-6.24, 3.5, 12.47], [-6.23, -1.21, 16.46], [-4.61, -2.14, 14.45], [-0.0, 6.48, 16.64], [-2.09, 6.01, 6.58], [-0.0, 4.8, 6.57], [-2.08, 3.6, 8.39], [-2.08, 6.01, 10.44], [-0.0, 4.81, 10.42], [-2.17, 3.66, 12.47], [-2.08, 6.0, 14.48], [-6.24, 0.66, 14.45], [-2.7, 3.96, 16.65], [-5.31, -2.78, 29.26], [-1.82, 2.41, 29.27], [-5.3, 0.4, 29.27], [-3.37, 3.76, 28.94], [-3.37, 1.07, 28.94], [-5.7, 2.41, 28.94], [-2.06, -1.19, 28.22], [-0.78, 3.79, 28.23], [-4.63, -1.19, 28.23], [-0.78, 1.04, 28.23], [-2.95, 4.5, 27.05], [-2.95, 0.34, 27.05], [-0.3, 6.02, 27.05], [-4.92, 3.76, 26.68], [-2.61, 2.42, 26.68], [-4.92, 1.08, 26.67], [-6.23, -1.19, 25.93], [-1.29, 0.16, 25.73], [-1.29, 4.67, 25.73], [-3.63, -1.19, 25.73], [-5.35, -2.72, 24.7], [-1.76, 2.42, 24.71], [-5.35, 0.34, 24.71], [-3.38, 3.74, 24.21], [-3.39, 1.09, 24.21], [-5.68, 2.42, 24.21], [-2.07, -1.19, 23.46], [-0.76, 3.75, 23.33], [-4.69, -1.19, 23.33], [-0.76, 1.08, 23.33], [-2.95, 4.48, 22.28], [-2.95, 0.36, 22.28], [-0.29, 6.02, 22.28], [-4.92, 3.75, 21.79], [-2.6, 2.42, 21.79], [-4.92, 1.08, 21.79], [-6.23, -1.19, 20.97], [-1.28, 0.15, 20.91], [-1.28, 4.67, 20.91], [-3.62, -1.19, 20.92], [-5.39, -2.76, 19.75], [-1.76, 2.47, 19.75], [-5.29, 0.33, 19.75], [-3.37, 3.77, 19.53], [-3.36, 1.07, 19.52], [-5.71, 2.41, 19.52], [-2.07, -1.19, 18.78], [-0.7, 3.82, 18.5], [-4.65, -1.27, 18.51], [-0.84, 1.09, 18.5]], "relaxed_positions_A": [[-4.17, 2.4, 6.58], [-2.09, 1.2, 6.57], [-4.16, -0.0, 8.39], [-4.16, 2.4, 10.44], [-2.08, 1.2, 10.42], [-4.06, 0.06, 12.48], [-4.16, 2.4, 14.54], [-1.61, 1.47, 14.47], [-3.53, 0.37, 16.69], [-0.0, 2.4, 6.58], [-4.17, 4.8, 6.57], [-0.0, 7.21, 8.39], [-0.0, 2.4, 10.44], [-4.16, 4.81, 10.42], [-6.24, 3.48, 12.47], [-6.23, -1.2, 16.5], [-4.63, -2.13, 14.47], [-0.01, 6.48, 16.68], [-2.09, 6.01, 6.58], [-0.0, 4.8, 6.57], [-2.08, 3.6, 8.39], [-2.08, 6.01, 10.44], [-0.0, 4.81, 10.42], [-2.19, 3.67, 12.47], [-2.08, 6.01, 14.51], [-6.26, 0.67, 14.47], [-2.71, 3.97, 16.69], [-5.31, -2.79, 29.36], [-1.82, 2.41, 29.37], [-5.3, 0.4, 29.37], [-3.37, 3.76, 29.04], [-3.37, 1.07, 29.04], [-5.7, 2.41, 29.04], [-2.06, -1.19, 28.32], [-0.78, 3.79, 28.33], [-4.63, -1.19, 28.32], [-0.78, 1.04, 28.33], [-2.95, 4.49, 27.15], [-2.95, 0.33, 27.15], [-0.3, 6.02, 27.15], [-4.92, 3.76, 26.78], [-2.61, 2.41, 26.78], [-4.92, 1.08, 26.77], [-6.23, -1.19, 26.03], [-1.29, 0.16, 25.83], [-1.29, 4.67, 25.83], [-3.63, -1.19, 25.83], [-5.35, -2.72, 24.8], [-1.75, 2.42, 24.8], [-5.35, 0.34, 24.8], [-3.38, 3.74, 24.31], [-3.39, 1.09, 24.31], [-5.68, 2.42, 24.31], [-2.07, -1.19, 23.53], [-0.76, 3.75, 23.42], [-4.69, -1.19, 23.42], [-0.76, 1.08, 23.42], [-2.96, 4.48, 22.38], [-2.94, 0.35, 22.38], [-0.29, 6.01, 22.38], [-4.93, 3.76, 21.92], [-2.59, 2.42, 21.91], [-4.92, 1.07, 21.92], [-6.22, -1.19, 21.08], [-1.29, 0.15, 20.98], [-1.29, 4.68, 20.98], [-3.61, -1.19, 20.99], [-5.41, -2.75, 19.85], [-1.74, 2.48, 19.85], [-5.3, 0.3, 19.85], [-3.38, 3.75, 19.57], [-3.37, 1.09, 19.57], [-5.68, 2.41, 19.56], [-2.07, -1.19, 18.91], [-0.71, 3.83, 18.56], [-4.64, -1.27, 18.57], [-0.85, 1.08, 18.56]], "largest_force_eV_per_A": 0.036}, "notes_on_the_results": {"warnings": ["The joined cell has rearranged, moving an atom of Ga in YGa₂ by 2.0 Å, and another search could end elsewhere.", "In the joined cell, through much of the slab of YGa₂, some distances between neighbours have changed by about 0.3 Å beyond any strain, so it may no longer have the structure that is named."]}, "run_times": ["structure search with the learned potential PET-MAD and D3 (77 atoms): 164 s on 16 vCPUs (AMD EPYC).", "r²SCAN+rVV10 relaxation of a slab in our DFT code, 4 runs (50 to 77 atoms): 143 to 638 s each on 16 vCPUs (Intel Xeon).", "r²SCAN+rVV10 single point of a slab in our DFT code, 4 runs (50 to 77 atoms): 92 to 348 s each on 16 vCPUs (Intel Xeon).", "r²SCAN+rVV10 relaxation of a slab in our DFT code, 3 runs (27 to 77 atoms): 182 to 3,426 s each on 16 vCPUs (Intel Xeon).", "r²SCAN+rVV10 single point of a slab in our DFT code, 3 runs (27 to 77 atoms): 133 to 1,408 s each on 16 vCPUs (Intel Xeon)."]}